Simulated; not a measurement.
{"property": "how strain changes a point defect's energies", "host": "WC-type TaN", "formula": "TaN", "defect": "Mn on a site of Ta", "symbol": "Mn_Ta", "method": "Plane-wave PAW DFT, in a supercell of 96 sites with 5×5×4 k-points, Methfessel–Paxton smearing of 0.2 eV and the defect's own symmetry, at 0 K and without vibrations, dispersion or spin–orbit coupling. It started on that site and was rattled and relaxed, and no other site was searched. PBEsol relaxed the atoms to 0.005 eV/Å without strain, and to 0.01 at each strain of the series. r²SCAN and RPBE each moved the atoms again, without strain. Each method has its own lattice and elastic constants, and its cutoff's middle is 510 eV in PBEsol, 570 eV in r²SCAN and 510 eV in RPBE. Each relaxed cell was searched for lower electronic states of that symmetry. A strained one starts from the unstrained structure and magnetic order, so another form may come lower under strain. Dipoles come from the stress less the perfect supercell's, averaged over the defect's own symmetry.", "known_error": "On about 4×4×4 k-points the main method (PBEsol, or RPBE in Fe, Co and Ni) missed 63 measured volumes of solutes and vacancies in elemental metals by just over 25% of their mean size on average, with every clear sign right, which narrowly fails a mark that was set beforehand. It was worst in iron and for both vacancies that were checked, whose contractions came out about twice the measured ones. No compound was checked. The series' departures from straight lines depend on the k-mesh, and are unsure.", "definitions": "Strain and stress are positive in tension. The conventional cell's a lies along x and its b in the plane of x and y, and tensors are listed as xx, yy, zz, yz, xz and xy. The elastic dipole is minus the formation energy's slope in the strain, with the atoms' chemical potentials fixed. The relaxation volume is that energy's slope in the pressure, where 1 Å³ is 6.24 meV/GPa. It's the crystal's change of volume at a fixed number of sites. An atom's listed neighbours are only its nearest, and may leave out bonds that are over about a tenth longer. Under biaxial strain the crystal is a film on the named plane with a free face, and under uniaxial stress a bar along the named direction with free sides, both by linear elasticity.", "notes": ["In this host the slopes under biaxial strain or uniaxial stress may depend on the k-mesh. In three of eight repeats on a finer k-mesh in non-cubic metals, a single defect's slope under biaxial strain or uniaxial stress moved by 12 to 17%, while its volume held."], "host_crystal": {"space_group": "P-6m2", "a_b_c_Å": {"PBEsol": [2.924, 2.924, 2.871], "r²SCAN": [2.936, 2.936, 2.885], "RPBE": [2.964, 2.964, 2.913]}, "volume_per_atom_Å3": {"PBEsol": 10.63, "r²SCAN": 10.77, "RPBE": 11.08}, "bulk_modulus_GPa": {"PBEsol": 359, "r²SCAN": 356, "RPBE": 319}, "elastic_constants_in_PBEsol_GPa": {"C11": 666, "C12": 216, "C13": 156, "C33": 852, "C44": 254, "C66": 225}}, "structure_in_PBEsol": {"point_group_within_0.04_Å": "-6m2", "in_words": "One Mn has 6 N at 2.26 Å, and lies on a site of Ta, which in the perfect crystal has 6 neighbours at a mean 2.22 Å. The largest moments, in μB, are 2.58 on Mn.", "nearest_atoms_Å": ["Mn 0.00 0.00 0.00", "N 0.00 1.73 -1.46", "N 1.50 -0.87 -1.46", "N -1.50 -0.87 -1.46", "N 0.00 1.73 1.46", "N 1.50 -0.87 1.46", "N -1.50 -0.87 1.46"]}, "change_in_the_cell's_moment_μB": {"PBEsol": 2.1, "r²SCAN": 2.2, "RPBE": 2.2}, "guest's_moment_μB": {"PBEsol": 2.6, "r²SCAN": 3.2, "RPBE": 2.9}, "Bader_charges_and_volumes_in_PBEsol": "Mn +0.77 e and 10.2 Å³; the perfect host's N -1.57 e and 9.6 Å³; the perfect host's Ta +1.57 e and 11.6 Å³", "elastic_dipole_eV": {"PBEsol": [-4.9, -4.9, -10.6, 0.0, 0.0, 0.0], "r²SCAN": [-2.6, -2.6, -9.3, 0.0, 0.0, 0.0], "RPBE": [-3.0, -3.0, -9.0, 0.0, 0.0, 0.0]}, "relaxation_volume_Å3": {"PBEsol": -2.9, "r²SCAN": -2.0, "RPBE": -2.4}, "slopes_of_the_formation_energy": {"meV_per_%_of_biaxial_strain": {"(0 0 1)": {"PBEsol": 59, "r²SCAN": 20, "RPBE": 30}}, "meV_per_%_of_strain_under_uniaxial_stress": {"[1 0 0]": {"PBEsol": 21, "r²SCAN": 7, "RPBE": 11}}}, "agreement_of_the_methods": "Each of the defect's volumes and slopes has 3 methods. Of the 3 that aren't close to zero, they agree on every sign, and their range is a median 66% of the largest size.", "series_in_PBEsol": {"hydrostatic_pressure": {"volume_change_%": [-1.5, 0.0, 1.5], "pressure_GPa": [5.57, 0.0, -5.19], "defect": {"change_in_formation_energy_meV": [-104, 0, 92], "mean_distance_from_Mn_to_its_6_nearest_N_Å": [2.248, 2.264, 2.28]}}, "biaxial_strain_on_(0 0 1)": {"strain_%": [-2.0, -1.0, 0.0, 1.0, 2.0], "stress_GPa": [-17.87, -8.59, 0.0, 7.93, 15.24], "volume_change_per_unit_strain": 1.63, "defect": {"change_in_formation_energy_meV": [-164, -70, 0, 47, 72], "mean_distance_from_Mn_to_its_6_nearest_N_Å": [2.235, 2.249, 2.264, 2.28, 2.296]}}, "uniaxial_stress_along_[1 0 0]": {"strain_%": [-1.0, 0.0, 1.0], "stress_GPa": [-6.01, 0.0, 5.63], "volume_change_per_unit_strain": 0.58, "defect": {"change_in_formation_energy_meV": [-23, 0, 18], "mean_distance_from_Mn_to_its_6_nearest_N_Å": [2.259, 2.264, 2.27]}}}, "run_times": ["PBEsol relaxation, in the DFT code (96 atoms): 78 s on 32 vCPUs (AMD EPYC).", "PBEsol relaxation and search for lower states of the perfect supercell, in the DFT code (96 atoms): 102 s on 32 vCPUs (AMD EPYC).", "PBEsol relaxation and search for lower states, in the DFT code (96 atoms): 698 s on 32 vCPUs (Intel Xeon).", "PBEsol relaxations and searches for lower states under strain of the perfect supercell, in the DFT code, 3 runs (96 atoms): 244 to 500 s each on 32 vCPUs (AMD EPYC).", "PBEsol relaxations and searches for lower states under strain, in the DFT code, 3 runs (96 atoms): 641 to 4,338 s each on 32 vCPUs (AMD EPYC, Intel Xeon).", "r²SCAN relaxation and search for lower states of the perfect supercell, in the DFT code (96 atoms): 177 s on 32 vCPUs (AMD EPYC).", "r²SCAN relaxation and search for lower states, in the DFT code (96 atoms): 407 s on 32 vCPUs (Intel Xeon).", "RPBE relaxation and search for lower states of the perfect supercell, in the DFT code (96 atoms): 99 s on 32 vCPUs (AMD EPYC).", "RPBE relaxation and search for lower states, in the DFT code (96 atoms): 832 s on 32 vCPUs (Intel Xeon)."]}